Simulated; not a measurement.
{"formula": "WB", "space_group": "Cmcm", "property": "dilute substitutional solute", "of": {"solute": "La", "on_the_site_of": "W"}, "method": {"name": "r²SCAN supercell, relaxed in a fixed cell and corrected for its strain", "program": "dft", "known_error": "In pure non-magnetic metals, plain r²SCAN missed 22 measured heats of solution by 0.13 eV on average and up to 0.5, 32 changes of volume by 0.6 Å³ and up to 3.8, with transition metals' the worst, and 18 bindings with a vacancy by 0.07 eV and up to 0.2, and all three heats at saturation were 0.3 to 0.7 eV too high; no compound was checked."}, "notes": ["One atom of La took the place of one of W in a supercell of 72 atoms that repeats every 9.5 Å, and the atoms were relaxed in the fixed cell.", "The values leave out spin–orbit coupling.", "The remaining notes are on the crystal's structure and ground state.", "A real form can lie above another if it is made at high pressure or temperature. DFT can also misrank two forms, as r²SCAN puts rutile above anatase, and hcp Co above bcc."], "structure": {"cell": {"a": 3.161, "b": 8.456, "c": 3.096}, "sites": [["W", "4c", 0, 0.1446, 0.25], ["B", "4c", 0, 0.4387, 0.25]], "relaxed_in": "r²SCAN", "starting_structure": "a calculated one from the Materials Project"}, "values": {"replaces": "W", "heat_of_solution_from_its_element_eV": 4.75, "chemical_potential_of_the_replaced_atom_for_that_heat_from_its_element_eV": -0.35, "heat_of_solution_at_saturation_eV": 5.52, "change_of_volume_Å3_per_solute_atom": 13.1}, "ground_state": {"method": "r²SCAN", "program": "dft", "energy_above_hull_meV_per_atom": 15, "magnetic_order": "none"}, "notes_on_the_results": {"notes": ["Its heat of solution on W is 4.75 eV, counted from double hcp La (space group P6_3/mmc). That is for the growth of the host that favours the solute most, with a chemical potential, counted from the element at 0 K, of −0.35 eV for W, in equilibrium with solid WB₂ from our own calculations. At saturation the heat on W is 5.52 eV, with chemical potentials, counted from the elements at 0 K, of −0.48 eV for La and −0.07 eV for W, in equilibrium with solid W₂B from the Materials Project and solid LaB₄ from the Materials Project. The higher the heat at saturation, the less dissolves there. The other elements' sites weren't calculated, and may be cheaper.", "Relaxing moves the nearest atoms: 7 B by 0.12 Å outwards on average. The La ends 0.13 Å off the site, and as nearest neighbours has 7 B at 2.47 to 2.55 Å and 4 W at 2.85 Å. By the cell's stress and the host's bulk modulus, each atom of La would swell the crystal by 13.1 Å³, or 127% of a mean atom's volume. For the fixed cell's strain, 0.17 eV has been taken off its energy there. For a large misfit, larger cells changed the heats by up to 0.2 eV in our three tests, and may change them by more. This state has no moments, and no run started with one on the solute.", "No site between the atoms was calculated. The cell was relaxed again after the La had been pushed 0.3 Å off its place, so that no symmetry could hold it. That gained no more than 0.02 eV. A lower form may still have been missed. Zero-point motion and the entropy of vibrations are left out.", "The remaining notes are on the crystal's structure and ground state.", "The crystal lies 15 meV per atom above another structure of this formula, a measured one (COD 9008954) in space group I4_1/amd."]}, "run_times": {"this_property": ["Choice of a supercell: 4 s on 16 vCPUs (AMD EPYC).", "r²SCAN single point, 3 runs (4 atoms, 3,780 k-points): 32 to 61 s each on 4 vCPUs (Intel Xeon), summing to 2.2 min.", "r²SCAN single point, 2 runs (72 atoms): 80 s (3×3×3 k-mesh, spin-polarised) and 4.4 min (210 k-points) on 16 vCPUs (AMD EPYC).", "r²SCAN relaxation in a fixed cell, 3 runs (72 atoms, 3×3×3 k-mesh): from 58 s (6 steps) to 65 s (4 steps) on 16 vCPUs (AMD EPYC), summing to 3.1 min.", "Together these used 2.5 vCPU-hours.", "Its runs, timed or not, include those on the perfect crystal, but not any shared ones behind its elements' energies and its competing phases."]}}